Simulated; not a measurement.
{"formula": "Na4MgSi2Se6", "space_group": "C2", "property": "Seebeck coefficient against doping and temperature", "of": {"carriers": "holes"}, "method": {"name": "Boltzmann equation at a constant relaxation time, on HSE06's bands with spin–orbit coupling, as our own script fitted them to its levels and r²SCAN's", "program": "The DFT code and BoltzTraP2 26.3.1", "known_error": "In our only tests with gaps over 1 eV in r²SCAN, on three oxides and TiCoSb, whose gaps reach 2.2 eV, it fell short of all 14 measured coefficients, typically by a third."}, "notes": ["BoltzTraP2 interpolated the bands from 502 k-points that symmetry leaves distinct, and misses further points near the edges by about 1 meV.", "Each mass is that of one parabolic band with as many holes and the same conductivity or Seebeck coefficient.", "The values without an axis are for grains of all orientations side by side. In so low a symmetry the axes are the conductivity's principal ones, which are found anew at each doping and temperature.", "While one sign of carrier conducts, the coefficient depends on how the relaxation time changes with energy, and not on its length. The second set of values has scattering in proportion to the density of states, which in doped crystals missed measurements by more, nearly always falling short, and sometimes had the wrong sign.", "The highest power factor is sought among the dopings of 10¹⁷ to 10²¹ per cm³ that give the coefficient the carriers' own sign, and leave the Fermi level within 0.5 eV of the gap.", "Doping only moves the Fermi level in the static crystal's bands, which is crude at 10²¹ per cm³. Phonon drag and polarons are left out, and whether the crystal can be so doped or so heated isn't calculated.", "The remaining notes are on the crystal's structure and ground state.", "The gap in r²SCAN is typically 20 to 30% too narrow, by our tests."], "structure": {"cell": {"a": 7.655, "b": 11.856, "c": 7.052, "beta": 106.79}, "sites": [["Na", "2a", 0, 0, 0], ["Na", "2a", 0, 0.3125, 0], ["Na", "2a", 0, 0.6369, 0], ["Na", "2b", 0, 0.4664, 0.5], ["Mg", "2b", 0, 0.8257, 0.5], ["Si", "4c", 0.1584, 0.1507, 0.5543], ["Se", "4c", 0.2298, 0.9856, 0.7305], ["Se", "4c", 0.2313, 0.8041, 0.2553], ["Se", "4c", 0.2355, 0.6598, 0.7153]], "relaxed_in": "r²SCAN", "starting_structure": "a calculated one from the Materials Project"}, "values": {"net_doping_per_cm3": [1e+18, 1e+19, 1e+20, 1e+21], "seebeck_coefficient_microvolt_per_K": {"300 K": [645, 447, 256, 97], "600 K": [728, 530, 333, 142], "900 K": [763, 565, 366, 170]}, "seebeck_coefficient_with_scattering_by_density_of_states_microvolt_per_K": {"300 K": [566, 369, 182, 66], "600 K": [683, 485, 290, 124], "900 K": [736, 537, 341, 154]}, "seebeck_coefficient_by_axis_microvolt_per_K": {"best conducting": {"300 K": [651, 454, 263, 102], "600 K": [730, 532, 335, 140], "900 K": [757, 559, 360, 159]}, "second": {"300 K": [625, 428, 236, 79], "600 K": [717, 519, 322, 140], "900 K": [766, 568, 371, 181]}, "third": {"300 K": [671, 473, 280, 103], "600 K": [750, 552, 354, 163], "900 K": [805, 606, 409, 219]}}, "conductivity_over_relaxation_time_1e18_per_ohm_m_s": {"300 K": [0.014, 0.13, 1.3, 9.8], "600 K": [0.0097, 0.097, 0.95, 8.2], "900 K": [0.0078, 0.078, 0.77, 6.9]}, "conductivity_over_relaxation_time_by_axis_1e18_per_ohm_m_s": {"best conducting": {"300 K": [0.026, 0.26, 2.5, 20], "600 K": [0.02, 0.2, 1.9, 17], "900 K": [0.016, 0.16, 1.6, 14]}, "second": {"300 K": [0.012, 0.12, 1.1, 7.0], "600 K": [0.0076, 0.076, 0.74, 5.9], "900 K": [0.006, 0.06, 0.59, 5.2]}, "third": {"300 K": [0.0021, 0.021, 0.21, 1.9], "600 K": [0.0018, 0.018, 0.18, 1.6], "900 K": [0.0017, 0.017, 0.17, 1.6]}}, "fermi_level_below_the_valence_band_top_eV": {"300 K": [-0.13, -0.07, -0.01, 0.08], "600 K": [-0.32, -0.21, -0.08, 0.06], "900 K": [-0.54, -0.36, -0.18, 0.02]}, "conductivity_mass_in_electron_masses": {"300 K": [2.1, 2.1, 2.2, 2.9], "600 K": [2.9, 2.9, 3.0, 3.4], "900 K": [3.6, 3.6, 3.6, 4.1]}, "seebeck_mass_in_electron_masses": {"300 K": [3.2, 3.2, 3.3, 3.5], "600 K": [3.1, 3.1, 3.1, 2.8], "900 K": [2.7, 2.7, 2.7, 2.4]}, "highest_power_factor_over_relaxation_time_1e10_W_per_m_K2_s": {"300 K": 11, "600 K": 18, "900 K": 20}, "doping_at_that_power_factor_per_cm3": {"300 K": 4e+20, "600 K": 6e+20, "900 K": 8e+20}, "seebeck_coefficient_at_that_power_factor_microvolt_per_K": {"300 K": 152, "600 K": 182, "900 K": 189}, "gap_of_these_bands_eV": 3.7}, "ground_state": {"method": "r²SCAN", "program": "dft", "energy_above_hull_meV_per_atom": 0, "magnetic_order": "none"}, "notes_on_the_results": {"notes": ["The bands are r²SCAN's, corrected by a fit to HSE06's own levels at 38 k-points. Near the edges the fit misses a point that is left out of it by about 4 meV, on average.", "The bands have a gap of 3.70 eV, against a gap of 3.25 eV in r²SCAN with spin–orbit coupling.", "Within 0.3 eV of their top, the valence bands have maxima at a point near k = (0.33, 0, 0.1) (2 valleys, in one spin–orbit branch), at a point near k = (0.33, 0, 0.05) (2 valleys, in one spin–orbit branch, 0.06 eV lower), at a point near k = (0.47, 0, 0.37) (2 valleys, in one spin–orbit branch, 0.25 eV lower) and at a point near k = (0.43, 0, 0.37) (2 valleys, in one spin–orbit branch, 0.27 eV lower). Here k is in the reciprocal axes of the conventional cell. Valleys with a barrier of under 15 meV between them count as one. Where the coupling parts the spins, a valley that is named for a point may lie beside it."]}, "run_times": {"this_property": ["r²SCAN+SOC single point with band energies, 9 runs (13 atoms, 30 k-points): from 16 s (bands at 8 k-points) to 2.0 min (bands at 86 k-points) on 16 vCPUs (Intel Xeon), summing to 10 min.", "Gaussian-process model of a hybrid's correction to the bands, 3 runs: 3 s each on 4 vCPUs (AMD EPYC), summing to 9 s.", "HSE06+SOC single point with band energies, 3 runs (13 atoms, 18 k-points, light settings): from 2.6 min (bands at 9 k-points) to 2.7 min (bands at 12 k-points) on 32 vCPUs (Intel Xeon), summing to 7.8 min.", "BoltzTraP2, band interpolation and Boltzmann transport (13 atoms, 26 bands, 502 irreducible k-points): 6 s on 4 vCPUs (AMD EPYC).", "BoltzTraP2, band interpolation and search for valleys (13 atoms, 26 bands, 502 irreducible k-points): 3 s on 4 vCPUs (AMD EPYC).", "Together these used 7.0 vCPU-hours."]}}